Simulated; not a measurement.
{"formula": "Cu3Au2Be2", "space_group": "C2/m", "property": "Bader charges", "method": {"name": "r²SCAN, with Bader's analysis of the density", "program": "our DFT code", "known_error": "In our tests on over 100 crystals, our DFT code's and VASP's mean charges of an element differed by 0.01 e in the median, and by about 0.3 e at most, in perchlorates, where our DFT code's match a calculation with all the electrons."}, "notes": ["Sites are numbered by element in the order of the structure's list, and are given only where an element's atoms differ by 0.05 e or more.", "A Bader charge is not an oxidation state: in a salt it's usually smaller, and in an alloy it also counts how the atoms share the space.", "Our own script averages the atoms' charges, and gives any maximum of the density on a bond between two like atoms of a non-metal or metalloid to those atoms.", "Electrons between the atoms, as in an electride, count as an atom's unless the density has a maximum there.", "The values leave out spin–orbit coupling."], "values": {"mean_charges_e": {"Cu": -0.17, "Au": -1.24, "Be": 1.5}, "charges_of_unlike_sites_e": {"Cu1": -0.29, "Cu2": -0.11}, "mean_basin_volumes_Å3": {"Cu": 12.4, "Au": 21.6, "Be": 2.5}}, "structure": {"cell": {"a": 8.151, "b": 3.586, "c": 6.158, "beta": 108.68}, "sites": [["Cu", "2a", 0, 0, 0], ["Cu", "4i", 0.1315, 0, 0.4355], ["Au", "4i", 0.3713, 0, 0.2276], ["Be", "4i", 0.3357, 0, 0.8066]], "relaxed_in": "r²SCAN", "starting_structure": "a calculated one from the Alexandria database"}, "ground_state": {"method": "r²SCAN", "program": "our DFT code", "energy_above_hull_meV_per_atom": 6, "magnetic_order": "none"}, "run_times": {"this_property": ["Our DFT code, r²SCAN single point with Bader charges (7 atoms, 1,152 k-points): 20 s on 16 vCPUs (Intel Xeon)."]}}